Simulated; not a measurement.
{"formula": "Ca2TiSiO6", "space_group": "Fm-3m", "property": "band gap under pressure", "method": {"name": "r²SCAN, from cells of slightly less and more volume with the shape and atoms relaxed, at 0 K", "program": "dft", "known_error": "In our tests of r²SCAN on nine mostly stiff crystals without moments, the gap's dE/d ln V was on average 1.0 eV from the measured one and its dE/dP 7 meV per GPa, though a soft crystal's error per GPa can be many times that."}, "notes": ["The remaining notes are on the crystal's structure and ground state.", "The measured crystal that matches it was made under high pressure, and may be only metastable at normal pressure.", "The gap in r²SCAN is typically 20 to 30% too narrow, by our tests."], "values": {"gap_slope_with_pressure_meV_per_GPa": 14.2, "gap_slope_with_log_volume_eV": -3.08, "least_direct_gap_slope_with_log_volume_eV": -3.08, "hydrostatic_bulk_modulus_GPa": 218}, "measured": ["The measured bulk modulus is 188 GPa, by ultrasonic interferometry, on a polycrystal (Sinelnikov et al., Physics and Chemistry of Minerals, 1998).", "Crystals usually soften as they warm, so a modulus that is measured at room temperature tends to lie below the true one at 0 K.", "Measured: bulk modulus 185 GPa (in situ X-ray diffraction equation of state).", "Measured: bulk modulus 188 GPa (ultrasonic interferometry)."], "structure": {"cell": {"a": 7.413}, "sites": [["Ca", "8c", 0.25, 0.25, 0.25], ["Ti", "4a", 0, 0, 0], ["Si", "4b", 0.5, 0.5, 0.5], ["O", "24e", 0.2605, 0, 0]], "relaxed_in": "r²SCAN", "starting_structure": "a measured one from the Crystallography Open Database"}, "ground_state": {"method": "r²SCAN", "program": "dft", "energy_above_hull_meV_per_atom": 82, "band_gap_eV": 2.88, "magnetic_order": "none"}, "notes_on_the_results": {"notes": ["With 2% less and more volume (steps of 0.02 in ln V), and the shape and atoms relaxed, the pressure changes by +4.54 and −4.17 GPa, which is a bulk modulus of 218 GPa.", "The r²SCAN gap changes by +61 meV when squeezed and by −62 meV when stretched, so dE/d ln V is −3.08 eV and dE/dP is 14.2 meV per GPa.", "The gap stays direct, so the least direct gap has nearly the same slope."]}, "run_times": {"this_property": ["r²SCAN relaxation in a fixed cell, 3 runs (10 atoms, 7×7×7 k-mesh): from 6 s (1 step) to 8 s (3 steps) on 4 vCPUs (AMD EPYC), summing to 20 s.", "r²SCAN single point with band energies, 3 runs (10 atoms, 5×5×5 k-mesh, bands at 20 k-points): 5 to 6 s each on 4 vCPUs (AMD EPYC), summing to 16 s.", "Together these used 2.4 vCPU-minutes."]}}